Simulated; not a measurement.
{"material": "amorphous Tm₁O₁.₂₉N₀.₁₄ on Ge", "family": "amorphous insulators on silicon, germanium and other cubic channels", "design": {"channel": "Ge", "host": "Tm", "guest": null, "share": 0.5, "nitrogen": 0.1}, "what": "one periodic stack of amorphous Tm₁O₁.₂₉N₀.₁₄ and Ge(001), with two interfaces", "formula": "Tm51Ge88N9O79", "method": "A stack is periodic, with two abrupt interfaces on Ge(001), and has no native oxide, interlayer, hydrogen or fixed charge. The insulator has just enough extra anions to take the electrons of the faces' cut bonds. The insulator was melted and quenched between the faces by the learned potential PET-MAD, with every mass set to 25 u, under restraints that keep the channel whole, its back bonds free of anions, the anions apart and the film unpolarised. Then r²SCAN relaxed it for up to about eight steps at one k-point, with the channel's inner planes held, and lined up the two sides by the potentials at their atoms. The insulator's edges are medians over 6 cells of the glass alone, which PET-MAD quenched and r²SCAN relaxed. They are from PBE0 with 1/ε∞ of exact exchange, in one snapshot of PET-MAD's zero-point and 300 K vibrations. The channel's edges are HSE06's at r²SCAN's lattice, with the valence edge raised as spin–orbit coupling raises r²SCAN's. The code is our DFT code, but for the channel's lattice and spin–orbit shift and the glass's ε∞, which are VASP's.", "check_against_measurements": {"summary": "This method failed its check, against internal photoemission from one group on 12 channels and photoemission from seven groups on silicon. Between channels, a change in the insulator's conduction edge over the channel's valence edge was 0.68 eV off (root mean square), where 0.5 was allowed and predicting no change gives 0.70. A change of insulator was 0.69 eV off for electrons, against 0.64, and 0.87 for holes, against 0.92. Without silica, both were about twice as far off as predicting no change. Against internal photoemission, the conduction edges of insulators other than silica lay 0.5 eV too low on silicon, on average, and 0.5 eV too high on germanium. Barriers for holes were 0.7 eV too high on average, and Al₂O₃'s and HfO₂'s on silicon 0.9 to 2.3 eV too high. Nine of the alloy channels weren't compared, SiGe among them. The channel's gap, which the barrier for electrons subtracts, is unchecked, as are the density, the permittivity and the bonds.", "properties": {}}, "known_limit": "Where our DFT code holds a lanthanide's 4f shell in the core, it uses pslibrary's PAW files with an added f projector. That projector was set by agreement with VASP, so a repeat in VASP isn't wholly independent.", "caveats": ["The potential feels no long-range field, and it sets where the ions near the interface end up, and so the interface's dipole. Melting eight pairs again in r²SCAN moved their mean barriers by up to 0.7 eV, and the standard errors leave that out.", "A stack has a gap if r²SCAN gives it over 0.3 eV at its one k-point. The others are averaged in, and the mean is unsound if they are the majority.", "The learned potential treated Tm as Lu. DFT has Tm with its 4f shell in the core, so the edges leave out any 4f levels.", "By our own rule, a cell is partly crystallised if its cations' strongest Bragg peak is over half a perfect crystal's. Glassy ones have 0.15 to 0.4 of it, and some lie between.", "The hybrid's gaps of these glasses can miss those of real films by about 2 eV either way. Silica's is 9.9 eV against a measured 8.9 (Afanas'ev and Stesmans, 2000)."], "this_stack": {"electron_barrier_ev": 1.956, "hole_barrier_ev": 1.805, "r2scan_gap_at_one_k_point_ev": 0.351}, "mean_of_all_stacks": {"electron_barrier_ev": 2.286, "hole_barrier_ev": 1.475, "percent_with_a_gap": 50.0}, "partly_crystallised": false, "strongest_bragg_peak_of_the_cations": 0.437, "mean_atom_of_the_channel_faces": {"bonds_to_insulator_anions": 2.0, "bonds_to_insulator_cations": 0.125, "bonds_along_the_face": 0.0, "share_with_under_four_bonds": 0.0}, "largest_force_left_ev_angstrom": 0.077, "quench_ps": 13.8, "structure_from_learned_potential": {"lattice_angstrom": [[11.361, 0.0, 0.0], [0.0, 11.361, 0.0], [0.0, 0.0, 31.201]], "sites_fractional": [["Ge", 0.9893, 0.9716, 0.4519], ["Ge", 0.3072, 0.2763, 0.4621], ["Ge", 0.989, 0.4936, 0.4489], ["Ge", 0.2664, 0.7914, 0.4623], ["Ge", 0.4896, 0.0089, 0.4563], ["Ge", 0.784, 0.254, 0.4619], ["Ge", 0.4918, 0.4952, 0.4583], ["Ge", 0.7612, 0.7919, 0.4595], ["Ge", 0.1411, 0.3695, 0.4141], ["Ge", 0.3825, 0.1369, 0.4078], ["Ge", 0.1317, 0.8718, 0.4069], ["Ge", 0.3728, 0.6336, 0.415], ["Ge", 0.6272, 0.3711, 0.4157], ["Ge", 0.8832, 0.122, 0.41], ["Ge", 0.6225, 0.8883, 0.4098], ["Ge", 0.8609, 0.6347, 0.411], ["Ge", 0.0077, 0.2526, 0.3661], ["Ge", 0.2522, 0.0057, 0.3645], ["Ge", 0.9987, 0.7479, 0.3647], ["Ge", 0.2518, 0.5051, 0.3667], ["Ge", 0.509, 0.2557, 0.364], ["Ge", 0.7516, 0.0046, 0.3642], ["Ge", 0.5012, 0.7515, 0.3664], ["Ge", 0.7472, 0.498, 0.3663], ["Ge", 0.125, 0.125, 0.3186], ["Ge", 0.375, 0.375, 0.3186], ["Ge", 0.125, 0.625, 0.3186], ["Ge", 0.375, 0.875, 0.3186], ["Ge", 0.625, 0.125, 0.3186], ["Ge", 0.875, 0.375, 0.3186], ["Ge", 0.625, 0.625, 0.3186], ["Ge", 0.875, 0.875, 0.3186], ["Ge", 0.0, 0.0, 0.2731], ["Ge", 0.25, 0.25, 0.2731], ["Ge", 0.0, 0.5, 0.2731], ["Ge", 0.25, 0.75, 0.2731], ["Ge", 0.5, 0.0, 0.2731], ["Ge", 0.75, 0.25, 0.2731], ["Ge", 0.5, 0.5, 0.2731], ["Ge", 0.75, 0.75, 0.2731], ["Ge", 0.125, 0.375, 0.2276], ["Ge", 0.375, 0.125, 0.2276], ["Ge", 0.125, 0.875, 0.2276], ["Ge", 0.375, 0.625, 0.2276], ["Ge", 0.625, 0.375, 0.2276], ["Ge", 0.875, 0.125, 0.2276], ["Ge", 0.625, 0.875, 0.2276], ["Ge", 0.875, 0.625, 0.2276], ["Ge", 0.0, 0.25, 0.1821], ["Ge", 0.25, 0.0, 0.1821], ["Ge", 0.0, 0.75, 0.1821], ["Ge", 0.25, 0.5, 0.1821], ["Ge", 0.5, 0.25, 0.1821], ["Ge", 0.75, 0.0, 0.1821], ["Ge", 0.5, 0.75, 0.1821], ["Ge", 0.75, 0.5, 0.1821], ["Ge", 0.125, 0.125, 0.1365], ["Ge", 0.375, 0.375, 0.1365], ["Ge", 0.125, 0.625, 0.1365], ["Ge", 0.375, 0.875, 0.1365], ["Ge", 0.625, 0.125, 0.1365], ["Ge", 0.875, 0.375, 0.1365], ["Ge", 0.625, 0.625, 0.1365], ["Ge", 0.875, 0.875, 0.1365], ["Ge", 0.9949, 0.0056, 0.09], ["Ge", 0.2461, 0.2506, 0.09], ["Ge", 0.999, 0.5012, 0.0896], ["Ge", 0.2479, 0.7546, 0.0903], ["Ge", 0.4979, 0.0006, 0.0888], ["Ge", 0.7503, 0.247, 0.0872], ["Ge", 0.5068, 0.4932, 0.0913], ["Ge", 0.7598, 0.7442, 0.093], ["Ge", 0.1239, 0.3788, 0.043], ["Ge", 0.355, 0.1148, 0.0433], ["Ge", 0.1217, 0.8858, 0.045], ["Ge", 0.3809, 0.6238, 0.0503], ["Ge", 0.6196, 0.3646, 0.0407], ["Ge", 0.8732, 0.1226, 0.0382], ["Ge", 0.6437, 0.8775, 0.0501], ["Ge", 0.8657, 0.6136, 0.0436], ["Ge", 0.0093, 0.248, 0.9943], ["Ge", 0.2077, 0.0245, 0.9908], ["Ge", 0.9879, 0.7631, 0.0044], ["Ge", 0.2786, 0.4875, 0.0028], ["Ge", 0.4596, 0.2551, 0.9989], ["Ge", 0.7685, 0.9679, 0.993], ["Ge", 0.5308, 0.7353, 0.0111], ["Ge", 0.7202, 0.5061, 0.9897], ["O", 0.5905, 0.3461, 0.6826], ["Tm", 0.4157, 0.0429, 0.724], ["O", 0.4669, 0.6809, 0.5549], ["Tm", 0.7269, 0.7495, 0.6816], ["N", 0.858, 0.1214, 0.6131], ["Tm", 0.5804, 0.8634, 0.9123], ["O", 0.354, 0.8939, 0.5774], ["Tm", 0.9774, 0.0651, 0.7152], ["O", 0.1212, 0.4718, 0.7736], ["O", 0.1909, 0.9056, 0.8318], ["O", 0.0672, 0.2129, 0.6791], ["Tm", 0.3626, 0.7435, 0.8467], ["Tm", 0.4892, 0.3131, 0.7379], ["O", 0.6677, 0.5087, 0.5566], ["Tm", 0.6822, 0.4166, 0.6169], ["Tm", 0.1217, 0.0813, 0.8069], ["Tm", 0.9354, 0.7734, 0.7428], ["O", 0.3412, 0.7272, 0.7748], ["N", 0.2372, 0.9564, 0.94], ["Tm", 0.5326, 0.7489, 0.7566], ["O", 0.0157, 0.198, 0.7665], ["O", 0.8712, 0.6337, 0.6991], ["Tm", 0.4701, 0.4985, 0.549], ["O", 0.8428, 0.9129, 0.6975], ["Tm", 0.0469, 0.3607, 0.7256], ["Tm", 0.2443, 0.4888, 0.6408], ["O", 0.6088, 0.6231, 0.9789], ["Tm", 0.9609, 0.3026, 0.6285], ["Tm", 0.2368, 0.9955, 0.5294], ["O", 0.2023, 0.377, 0.8962], ["O", 0.3743, 0.2043, 0.6927], ["O", 0.7255, 0.8003, 0.7589], ["Tm", 0.2053, 0.3174, 0.5551], ["O", 0.065, 0.4604, 0.6606], ["O", 0.2627, 0.192, 0.5079], ["Tm", 0.4904, 0.9075, 0.6378], ["O", 0.5896, 0.0309, 0.6819], ["O", 0.3169, 0.6707, 0.6415], ["O", 0.6706, 0.9196, 0.8551], ["N", 0.5355, 0.7745, 0.6847], ["Tm", 0.1904, 0.813, 0.6595], ["O", 0.118, 0.1491, 0.971], ["Tm", 0.7155, 0.1727, 0.6607], ["N", 0.6063, 0.2276, 0.6026], ["O", 0.5748, 0.5619, 0.74], ["O", 0.0247, 0.5508, 0.5], ["O", 0.7356, 0.5147, 0.8545], ["Tm", 0.1678, 0.5583, 0.8963], ["Tm", 0.9443, 0.6131, 0.6321], ["Tm", 0.9104, 0.9371, 0.6264], ["O", 0.252, 0.0329, 0.7575], ["O", 0.0739, 0.9705, 0.6609], ["Tm", 0.7404, 0.4633, 0.7153], ["O", 0.0955, 0.7175, 0.6092], ["Tm", 0.8252, 0.2447, 0.7865], ["O", 0.216, 0.7438, 0.8906], ["Tm", 0.8152, 0.0347, 0.8731], ["O", 0.0089, 0.0688, 0.8684], ["Tm", 0.206, 0.1177, 0.6471], ["O", 0.8047, 0.1425, 0.7245], ["O", 0.8133, 0.3386, 0.6694], ["O", 0.7492, 0.2204, 0.8842], ["Tm", 0.7488, 0.7542, 0.8313], ["O", 0.409, 0.4071, 0.7892], ["O", 0.56, 0.6794, 0.824], ["O", 0.978, 0.9295, 0.5649], ["O", 0.9471, 0.3314, 0.8467], ["Tm", 0.8899, 0.6962, 0.9178], ["O", 0.5062, 0.4275, 0.8719], ["O", 0.47, 0.1795, 0.9481], ["O", 0.9064, 0.6792, 0.8], ["O", 0.5176, 0.9301, 0.7708], ["Tm", 0.3411, 0.3525, 0.8506], ["O", 0.1552, 0.1158, 0.58], ["N", 0.3892, 0.394, 0.4893], ["O", 0.2682, 0.5058, 0.5698], ["Tm", 0.8885, 0.4636, 0.5372], ["O", 0.6748, 0.7645, 0.507], ["Tm", 0.4535, 0.2856, 0.6378], ["N", 0.897, 0.8603, 0.4783], ["Tm", 0.2904, 0.5417, 0.7673], ["O", 0.6189, 0.91, 0.5853], ["Tm", 0.5062, 0.8635, 0.5316], ["O", 0.713, 0.9914, 0.9406], ["Tm", 0.4862, 0.5897, 0.6724], ["Tm", 0.5835, 0.2743, 0.9041], ["Tm", 0.0014, 0.7707, 0.5304], ["Tm", 0.2011, 0.8585, 0.7663], ["O", 0.0211, 0.9408, 0.7659], ["Tm", 0.5867, 0.4892, 0.8096], ["Tm", 0.3053, 0.7663, 0.9488], ["O", 0.9587, 0.3014, 0.9441], ["O", 0.6686, 0.3562, 0.7716], ["Tm", 0.0715, 0.2449, 0.8901], ["O", 0.6749, 0.5748, 0.6549], ["O", 0.0694, 0.0433, 0.4941], ["O", 0.876, 0.3854, 0.4716], ["O", 0.5291, 0.1501, 0.7636], ["O", 0.2478, 0.5822, 0.9595], ["O", 0.2873, 0.5587, 0.8409], ["O", 0.8695, 0.4556, 0.6042], ["Tm", 0.2792, 0.7029, 0.5711], ["O", 0.3419, 0.4804, 0.7021], ["O", 0.4506, 0.7057, 0.9067], ["Tm", 0.7057, 0.6962, 0.5696], ["O", 0.2289, 0.1744, 0.8548], ["O", 0.8367, 0.5402, 0.9528], ["O", 0.0185, 0.3158, 0.5594], ["O", 0.468, 0.1898, 0.8594], ["O", 0.8688, 0.8487, 0.9793], ["O", 0.0533, 0.7388, 0.9528], ["O", 0.4712, 0.8396, 0.9741], ["Tm", 0.5525, 0.0481, 0.8226], ["Tm", 0.3484, 0.081, 0.8982], ["N", 0.5579, 0.0449, 0.5063], ["O", 0.8024, 0.1929, 0.5155], ["Tm", 0.5906, 0.5753, 0.9053], ["O", 0.7483, 0.0775, 0.8065], ["O", 0.9837, 0.5582, 0.8818], ["O", 0.8154, 0.7684, 0.623], ["O", 0.476, 0.4632, 0.6171], ["O", 0.8908, 0.4138, 0.7564], ["Tm", 0.9745, 0.1169, 0.5492], ["O", 0.3218, 0.9613, 0.6671], ["O", 0.6603, 0.4165, 0.9412], ["O", 0.4397, 0.9388, 0.8715], ["O", 0.2689, 0.2994, 0.6187], ["Tm", 0.9646, 0.5065, 0.8124], ["Tm", 0.8373, 0.4013, 0.8999], ["Tm", 0.672, 0.1001, 0.5571], ["N", 0.1901, 0.7862, 0.5142], ["Tm", 0.0912, 0.8931, 0.8887], ["O", 0.3784, 0.3818, 0.9809], ["O", 0.7057, 0.7235, 0.9013], ["N", 0.3702, 0.911, 0.4788], ["Tm", 0.6971, 0.9921, 0.7417], ["O", 0.908, 0.8455, 0.8752], ["O", 0.881, 0.6457, 0.5576], ["O", 0.1186, 0.7526, 0.7175]]}, "structure_after_r2scan": {"lattice_angstrom": [[11.361, 0.0, 0.0], [0.0, 11.361, 0.0], [0.0, 0.0, 31.201]], "sites_fractional": [["Ge", 0.989, 0.9656, 0.4521], ["Ge", 0.3118, 0.2713, 0.4623], ["Ge", 0.9872, 0.4905, 0.4489], ["Ge", 0.2674, 0.7866, 0.4626], ["Ge", 0.4887, 0.0037, 0.4566], ["Ge", 0.7842, 0.2505, 0.4602], ["Ge", 0.5001, 0.4957, 0.4597], ["Ge", 0.7619, 0.7888, 0.4605], ["Ge", 0.1409, 0.3685, 0.414], ["Ge", 0.3821, 0.1328, 0.4069], ["Ge", 0.1322, 0.8676, 0.4065], ["Ge", 0.375, 0.6283, 0.4148], ["Ge", 0.6244, 0.3701, 0.414], ["Ge", 0.8838, 0.1172, 0.4093], ["Ge", 0.6226, 0.8831, 0.4092], ["Ge", 0.8611, 0.6314, 0.4102], ["Ge", 0.0072, 0.2513, 0.3662], ["Ge", 0.2509, 0.0028, 0.3643], ["Ge", 0.9977, 0.7465, 0.3644], ["Ge", 0.2527, 0.5041, 0.3668], ["Ge", 0.5079, 0.2534, 0.3634], ["Ge", 0.7504, 0.0018, 0.3642], ["Ge", 0.4991, 0.749, 0.3661], ["Ge", 0.7465, 0.4961, 0.3656], ["Ge", 0.125, 0.125, 0.3186], ["Ge", 0.375, 0.375, 0.3186], ["Ge", 0.125, 0.625, 0.3186], ["Ge", 0.375, 0.875, 0.3186], ["Ge", 0.625, 0.125, 0.3186], ["Ge", 0.875, 0.375, 0.3186], ["Ge", 0.625, 0.625, 0.3186], ["Ge", 0.875, 0.875, 0.3186], ["Ge", 0.0, 0.0, 0.2731], ["Ge", 0.25, 0.25, 0.2731], ["Ge", 0.0, 0.5, 0.2731], ["Ge", 0.25, 0.75, 0.2731], ["Ge", 0.5, 0.0, 0.2731], ["Ge", 0.75, 0.25, 0.2731], ["Ge", 0.5, 0.5, 0.2731], ["Ge", 0.75, 0.75, 0.2731], ["Ge", 0.125, 0.375, 0.2276], ["Ge", 0.375, 0.125, 0.2276], ["Ge", 0.125, 0.875, 0.2276], ["Ge", 0.375, 0.625, 0.2276], ["Ge", 0.625, 0.375, 0.2276], ["Ge", 0.875, 0.125, 0.2276], ["Ge", 0.625, 0.875, 0.2276], ["Ge", 0.875, 0.625, 0.2276], ["Ge", 0.0, 0.25, 0.1821], ["Ge", 0.25, 0.0, 0.1821], ["Ge", 0.0, 0.75, 0.1821], ["Ge", 0.25, 0.5, 0.1821], ["Ge", 0.5, 0.25, 0.1821], ["Ge", 0.75, 0.0, 0.1821], ["Ge", 0.5, 0.75, 0.1821], ["Ge", 0.75, 0.5, 0.1821], ["Ge", 0.125, 0.125, 0.1365], ["Ge", 0.375, 0.375, 0.1365], ["Ge", 0.125, 0.625, 0.1365], ["Ge", 0.375, 0.875, 0.1365], ["Ge", 0.625, 0.125, 0.1365], ["Ge", 0.875, 0.375, 0.1365], ["Ge", 0.625, 0.625, 0.1365], ["Ge", 0.875, 0.875, 0.1365], ["Ge", 0.9949, 0.005, 0.0907], ["Ge", 0.2452, 0.25, 0.0905], ["Ge", 0.9974, 0.502, 0.09], ["Ge", 0.2489, 0.7532, 0.091], ["Ge", 0.4968, 0.0005, 0.0894], ["Ge", 0.7498, 0.2467, 0.0878], ["Ge", 0.5071, 0.4925, 0.0917], ["Ge", 0.7593, 0.7456, 0.093], ["Ge", 0.1222, 0.3777, 0.0436], ["Ge", 0.3524, 0.1124, 0.0438], ["Ge", 0.1218, 0.884, 0.0461], ["Ge", 0.3793, 0.6215, 0.0505], ["Ge", 0.6184, 0.3627, 0.0407], ["Ge", 0.8719, 0.1205, 0.0387], ["Ge", 0.6391, 0.8759, 0.0498], ["Ge", 0.8629, 0.6129, 0.0434], ["Ge", 0.0094, 0.2445, 0.9958], ["Ge", 0.2054, 0.021, 0.9914], ["Ge", 0.9862, 0.7628, 0.0062], ["Ge", 0.2774, 0.4837, 0.0037], ["Ge", 0.456, 0.2525, 0.0004], ["Ge", 0.7659, 0.9647, 0.9935], ["Ge", 0.528, 0.7323, 0.0111], ["Ge", 0.7161, 0.5031, 0.99], ["O", 0.5895, 0.3371, 0.6817], ["Tm", 0.4113, 0.0378, 0.7258], ["O", 0.4733, 0.6726, 0.5566], ["Tm", 0.725, 0.7403, 0.6816], ["N", 0.8545, 0.1142, 0.6108], ["Tm", 0.5778, 0.8578, 0.9128], ["O", 0.3532, 0.8859, 0.5769], ["Tm", 0.9782, 0.0565, 0.7159], ["O", 0.1161, 0.4635, 0.7735], ["O", 0.1892, 0.8985, 0.8324], ["O", 0.0655, 0.2051, 0.6795], ["Tm", 0.3567, 0.7417, 0.8476], ["Tm", 0.4785, 0.3129, 0.737], ["O", 0.67, 0.4963, 0.5553], ["Tm", 0.6816, 0.4072, 0.6165], ["Tm", 0.1178, 0.0751, 0.8078], ["Tm", 0.932, 0.7634, 0.7431], ["O", 0.3399, 0.7241, 0.7754], ["N", 0.2326, 0.952, 0.9408], ["Tm", 0.5306, 0.7424, 0.7577], ["O", 0.0119, 0.1917, 0.7671], ["O", 0.8675, 0.6221, 0.699], ["Tm", 0.4695, 0.4882, 0.5489], ["O", 0.8436, 0.9041, 0.6975], ["Tm", 0.0397, 0.3548, 0.7255], ["Tm", 0.2435, 0.4783, 0.641], ["O", 0.6042, 0.6202, 0.9788], ["Tm", 0.9611, 0.2934, 0.628], ["Tm", 0.2343, 0.9881, 0.53], ["O", 0.2005, 0.3714, 0.8959], ["O", 0.368, 0.1957, 0.6915], ["O", 0.7258, 0.7896, 0.7594], ["Tm", 0.2034, 0.3075, 0.5543], ["O", 0.0629, 0.4532, 0.6598], ["O", 0.2687, 0.1829, 0.5071], ["Tm", 0.4899, 0.9045, 0.639], ["O", 0.5859, 0.0276, 0.6844], ["O", 0.3134, 0.6613, 0.641], ["O", 0.6692, 0.9117, 0.8556], ["N", 0.5329, 0.7681, 0.6851], ["Tm", 0.1883, 0.8061, 0.6591], ["O", 0.1169, 0.1462, 0.9714], ["Tm", 0.7132, 0.1662, 0.6622], ["N", 0.6048, 0.2188, 0.6021], ["O", 0.574, 0.5552, 0.7392], ["O", 0.0154, 0.55, 0.4997], ["O", 0.7378, 0.51, 0.8531], ["Tm", 0.1642, 0.5527, 0.897], ["Tm", 0.9417, 0.6028, 0.6319], ["Tm", 0.9101, 0.9291, 0.6256], ["O", 0.2409, 0.0251, 0.7558], ["O", 0.0728, 0.9643, 0.6607], ["Tm", 0.7379, 0.4543, 0.7155], ["O", 0.0916, 0.712, 0.6071], ["Tm", 0.8209, 0.2379, 0.7876], ["O", 0.2132, 0.7392, 0.8926], ["Tm", 0.8115, 0.0275, 0.8738], ["O", 0.0064, 0.0622, 0.8688], ["Tm", 0.2059, 0.1116, 0.648], ["O", 0.8042, 0.1339, 0.7254], ["O", 0.8154, 0.3302, 0.67], ["O", 0.7477, 0.2149, 0.8846], ["Tm", 0.7485, 0.7445, 0.8325], ["O", 0.4047, 0.4069, 0.7901], ["O", 0.5582, 0.6713, 0.8249], ["O", 0.9826, 0.9235, 0.5642], ["O", 0.9474, 0.3257, 0.8485], ["Tm", 0.8862, 0.6933, 0.9209], ["O", 0.5051, 0.4207, 0.872], ["O", 0.4667, 0.1748, 0.9501], ["O", 0.9082, 0.6739, 0.8011], ["O", 0.5218, 0.9273, 0.7702], ["Tm", 0.3402, 0.3426, 0.8506], ["O", 0.1548, 0.1118, 0.5791], ["N", 0.3936, 0.3885, 0.4879], ["O", 0.2703, 0.4971, 0.5689], ["Tm", 0.8782, 0.4558, 0.5366], ["O", 0.6772, 0.7599, 0.5077], ["Tm", 0.4516, 0.2752, 0.6368], ["N", 0.8972, 0.8562, 0.4787], ["Tm", 0.2838, 0.5383, 0.7684], ["O", 0.6171, 0.9068, 0.5856], ["Tm", 0.5069, 0.8568, 0.5321], ["O", 0.7116, 0.9877, 0.9408], ["Tm", 0.4844, 0.5824, 0.6719], ["Tm", 0.5827, 0.269, 0.9063], ["Tm", 0.0024, 0.7582, 0.5329], ["Tm", 0.195, 0.851, 0.7666], ["O", 0.0154, 0.9311, 0.7669], ["Tm", 0.586, 0.4813, 0.8097], ["Tm", 0.3007, 0.7613, 0.9511], ["O", 0.9567, 0.2981, 0.9459], ["O", 0.6635, 0.3468, 0.7704], ["Tm", 0.0697, 0.2378, 0.892], ["O", 0.6717, 0.5696, 0.6519], ["O", 0.0705, 0.0389, 0.4929], ["O", 0.8744, 0.3823, 0.4688], ["O", 0.4983, 0.1539, 0.7687], ["O", 0.244, 0.5762, 0.9602], ["O", 0.2785, 0.5582, 0.8404], ["O", 0.8687, 0.445, 0.6038], ["Tm", 0.282, 0.6946, 0.5711], ["O", 0.3412, 0.4699, 0.7027], ["O", 0.4463, 0.7023, 0.9074], ["Tm", 0.7002, 0.6851, 0.5712], ["O", 0.2264, 0.1677, 0.8555], ["O", 0.8357, 0.5351, 0.9545], ["O", 0.016, 0.308, 0.558], ["O", 0.465, 0.1856, 0.8624], ["O", 0.8653, 0.8454, 0.9803], ["O", 0.0518, 0.739, 0.9544], ["O", 0.4677, 0.8365, 0.9744], ["Tm", 0.5481, 0.0457, 0.8233], ["Tm", 0.3462, 0.0765, 0.9002], ["N", 0.563, 0.0376, 0.505], ["O", 0.8019, 0.1917, 0.5136], ["Tm", 0.5837, 0.5716, 0.9054], ["O", 0.7398, 0.0729, 0.8063], ["O", 0.9786, 0.554, 0.8837], ["O", 0.8136, 0.7614, 0.6228], ["O", 0.4735, 0.4534, 0.6168], ["O", 0.8853, 0.4082, 0.7579], ["Tm", 0.9734, 0.1113, 0.5482], ["O", 0.3191, 0.9542, 0.6669], ["O", 0.6585, 0.415, 0.9416], ["O", 0.4374, 0.9354, 0.8721], ["O", 0.2641, 0.2916, 0.6185], ["Tm", 0.9612, 0.4994, 0.8138], ["Tm", 0.8364, 0.3996, 0.901], ["Tm", 0.6758, 0.0929, 0.5584], ["N", 0.19, 0.7797, 0.5137], ["Tm", 0.0879, 0.8865, 0.8899], ["O", 0.3755, 0.378, 0.9811], ["O", 0.7024, 0.7166, 0.9023], ["N", 0.3701, 0.906, 0.478], ["Tm", 0.6999, 0.9801, 0.742], ["O", 0.9041, 0.8395, 0.8766], ["O", 0.8763, 0.6355, 0.5587], ["O", 0.1156, 0.7435, 0.7169]]}, "definitions": "The barrier for holes is the channel's valence edge less the insulator's, and that for electrons is the insulator's conduction edge less the channel's. By our own rule, the glass's valence edge passes over one filled level for every 20 anions, which in oxides usually puts it 0.2 to 0.7 eV under the highest, and with nitrogen can put it further. Its conduction edge passes over up to as many empty levels that are spread over fewer than ten atoms.", "run_times": ["r²SCAN and HSE06 on the channel's crystal in our DFT code (8 atoms): 44 s on 16 vCPUs (Intel Xeon).", "melt, quench and vibrations of the glass with PET-MAD, 6 runs (102 atoms): 1,626 to 2,265 s each on 4 vCPUs (AMD EPYC).", "r²SCAN relaxation of the glass in our DFT code, 6 runs (102 atoms): 240 to 952 s each on 16 vCPUs (AMD EPYC, Intel Xeon).", "levels of the glass in our DFT code, once with HSE06 and twice with dielectric-dependent PBE0, 6 runs (102 atoms): 268 to 983 s each on 16 vCPUs (AMD EPYC, Intel Xeon).", "melt and quench of the insulator on the channel with PET-MAD, 10 runs (227 atoms): 635 to 1,503 s each on 16 vCPUs (AMD EPYC, Intel Xeon).", "r²SCAN relaxation of the stack in our DFT code, 10 runs (227 atoms): 363 to 1,202 s each on 16 vCPUs (AMD EPYC, Intel Xeon)."]}